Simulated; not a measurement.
{"formula": "PrSi", "space_group": "Pnma", "property": "relaxed structure and formation energy", "method": {"name": "r²SCAN", "program": "our DFT code", "known_error": "On compounds of trivalent lanthanides with 4f in the core in our tests, it missed measured volumes by 1.5% and five formation enthalpies by 0.1 eV per atom on average. Its competing phases and elements may have used one too. Put on one zero, their energies agreed within 0.13 meV per atom in nine of ten, but about one magnetic run in fifty ended in another state."}, "notes": ["A learned potential took the relaxation's first steps, and DFT finished it. No distortion of lower symmetry was looked for, except any that an order of spins or orbitals brings, so the crystal may be unstable against one.", "The hull is built from a list of measured and predicted phases of these elements, in the same method. Most of those were relaxed by a learned potential and then loosely by DFT, which in a few left the potential's cell as it was.", "The states at the Fermi level are averaged over about 0.1 eV.", "The formation energy is relative to double hcp Pr and diamond Si.", "Pr is calculated as trivalent, with its 4f electrons held in the core, so their moment and levels are left out. Its PAW file is pslibrary's, regenerated with an added f projector that was set by agreement with VASP.", "Holding 4f in the core leaves false steps in formation energy from one lanthanide to the next. The energy above the hull mostly cancels these steps. A frozen 4f shell overstates the lanthanides' contraction. In our r²SCAN tests against measured cells, insulators' volumes were typically 2% too large with Pr or Nd and 1 to 2% too small with Dy to Tm, against 0.5% too large with Y, La or Lu."], "values": {"formation_energy_eV_per_atom": -0.808, "energy_above_hull_meV_per_atom": 0, "band_gap_eV": 0.0, "states_at_fermi_level_per_eV_per_atom": 0.65, "unenhanced_sommerfeld_coefficient_mJ_per_K2_per_mol_of_atoms": 1.54, "density_g_per_cm3": 5.66, "volume_Å3_per_atom": 24.81, "magnetic_order_without_4f_moments": "none", "dimensions_of_bonding": 3, "is_polar": false, "nearest_neighbours_Å": {"Si–Si": 2.51, "Pr–Si": 3.11}, "neighbours": {"Pr": "7 Si at 3.11 to 3.28 Å and 6 Pr (4 at 3.78 and 2 at 3.84 Å)", "Si": "2 Si at 2.51 Å (104° apart) and 7 Pr at 3.11 to 3.28 Å"}, "lowest_mixture_of_other_formulas": [{"formula": "Pr5Si6", "space_group": "Cmmm", "share_of_atoms": 0.55, "formation_energy_eV_per_atom": -0.783, "structure_is_from": "Alexandria"}, {"formula": "Pr5Si4", "space_group": "P4_12_12", "share_of_atoms": 0.45, "formation_energy_eV_per_atom": -0.748, "structure_is_from": "the Materials Project"}], "energy_above_that_mixture_meV_per_atom": -41}, "measured": ["The measured magnetic order is ferromagnetic, at 2 K, by magnetisation, on a single crystal (Das et al., arXiv:1402.0095, 2014). The calculation holds the 4f electrons of Pr in the core, and so leaves out their moments.", "The measured net moment is 2.88 μB per formula unit, along b, at 2 K, by magnetisation, on a single crystal (Das et al., arXiv:1402.0095, 2014). The calculation holds the 4f electrons of Pr in the core, and so leaves out their moments. In this crystal's measurements the axes have been renamed where needed, so that b should be the shortest and a the longest. The papers and the calculated cell may name them otherwise.", "The measured ordered moment of its Pr atoms is 2.8 ± 0.3 μB, at 4.2 K, by neutron diffraction (Nguyen et al., Solid State Communications, 1977). The calculation holds the 4f electrons of Pr in the core, and so leaves out their moments.", "The measured Curie temperature is 52 K, by magnetisation, on a single crystal (Das et al., arXiv:1402.0095, 2014). The calculation holds the 4f electrons of Pr in the core, and so leaves out their moments.", "The measured effective moment of the f ion is 3.62 μB, along a, fitted from 100 to 300 K, from the magnetic susceptibility, on a single crystal (Das et al., arXiv:1402.0095, 2014). In this crystal's measurements the axes have been renamed where needed, so that b should be the shortest and a the longest. The papers and the calculated cell may name them otherwise.", "The measured effective moment of the f ion is 3.58 μB, along b, fitted from 100 to 300 K, from the magnetic susceptibility, on a single crystal (Das et al., arXiv:1402.0095, 2014). In this crystal's measurements the axes have been renamed where needed, so that b should be the shortest and a the longest. The papers and the calculated cell may name them otherwise.", "The measured effective moment of the f ion is 3.65 μB, along c, fitted from 100 to 300 K, from the magnetic susceptibility, on a single crystal (Das et al., arXiv:1402.0095, 2014). In this crystal's measurements the axes have been renamed where needed, so that b should be the shortest and a the longest. The papers and the calculated cell may name them otherwise.", "The measured melting point is 1930 K (quoted by Das et al., arXiv:1402.0095, 2014).", "A real order can be non-collinear, or repeat over a longer distance than any of the few arrangements that are calculated.", "A measured moment includes the orbital part, which a calculation without spin–orbit coupling leaves out.", "An ordered moment that is measured by neutrons includes the orbital part, and in an antiferromagnet is lowered by zero-point fluctuations of the spins, while a calculated one is the spin within a sphere.", "Measured: band gap 0 eV (metallic, no gap).", "Measured: density 5.84 g/cm³ (FeB type, X-ray density).", "Measured: density 5.837 g/cm³ (X-ray)."], "structure": {"cell": {"a": 8.358, "b": 3.967, "c": 5.985}, "sites": [["Pr", "4c", 0.1794, 0.25, 0.1133], ["Si", "4c", 0.0345, 0.25, 0.6192]], "relaxed_in": "r²SCAN", "before_relaxation": {"source": "a calculated one from the Materials Project", "space_group": "Pnma", "cell": {"a": 8.357, "b": 3.962, "c": 5.99}, "sites": [["Pr", "4c", 0.1792, 0.25, 0.1134], ["Si", "4c", 0.0345, 0.25, 0.619]]}}, "notes_on_the_results": {"notes": ["Another structure of this formula, one built by analogy with a form of PrGe, in space group Cmcm, lies 4 meV per atom below the crystal, which counts as a tie, and has nearly the same volume.", "The relaxed crystal is itself among the listed phases, one from the Materials Project, and the Materials Project or the COD lists a sample in its space group.", "No lower state came from starting with parallel or opposed spins. The first, coarse run had moments, which died in the relaxation."]}, "run_times": {"relaxation_and_ground_state": ["The learned potential PET-OMat, first guess at the structure, which DFT may not use (8 atoms): 8 s on 4 vCPUs (Intel Xeon).", "Our DFT code, r²SCAN single point, 10 runs (8 atoms): from 6 s (168 k-points, light settings) to 52 s (168 k-points, spin-polarised, light settings) on 4 vCPUs (AMD EPYC), summing to 3.1 min.", "Our DFT code, r²SCAN single point, 2 runs (16 atoms, 96 k-points, spin-polarised, light settings): 10 to 12 s each on 16 vCPUs (AMD EPYC).", "Our DFT code, r²SCAN relaxation, 2 runs (8 atoms, 210 k-points, spin-polarised, 6 steps): 17 to 21 s each on 16 vCPUs (AMD EPYC).", "Our DFT code, r²SCAN single point with band energies (8 atoms, 240 k-points, bands at 212 k-points): 9 s on 16 vCPUs (AMD EPYC).", "Together these used 31 vCPU-minutes."]}}